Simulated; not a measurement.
{"series": "On GaF₃(01-12) at its fivefold site, one Ga atom takes 2 of an anionic ligand in exchange for the surface's halide", "what_changes": "the ligand", "about": "These values are gathered from the members' own records, and the series may have further members that aren't given here. A pair of members is compared in the methods that have both. The methods disagree on it if two put it in opposite orders, each by more than any stated margin, and it's otherwise too close to tell if one is within that margin. Signs are counted likewise. A percentage is null where the mean size is within the margin. Agreement between methods doesn't show that they're right.", "quantities": [{"quantity": "the energy to take up the last ligand from its acid, in eV", "methods_and_checks": ["A model of a step in thermal atomic layer etching. Materials and reagents are varied systematically, so this pair needn't be a known or workable etch. Each value is the energy of its equation's right side less the left, so a large positive one is a very unfavourable step. What isn't in square brackets is a gas. Each gas is the one written molecule, though some would condense or form dimers, as those of Al and Ga do strongly. Plane-wave PAW DFT, with no zero-point terms. Learned potentials proposed the structures, r²SCAN+rVV10 converged them, and any other method is a single point on those. RPBE has no dispersion term, so can put a state that dispersion binds, as it does a large adsorbed molecule, far too high. This sort missed our check against the temperatures at which chlorosilanes and TiCl₄ begin to etch fluoride powders, which tests only an order. Over 17 cases, the energy of an atom's whole removal from one flat face in r²SCAN+rVV10 put 28 of 38 like pairs (74%) in the measured order, where the mark was 75% and chance gives 50%. Those cases rest on seven slabs, and no other ligand or sort of surface was tested. With two or more ligands on the atom, one search alone can miss a far lower form. "], "members": [{"member": "Br", "note": "[Ga with 1 Br] + HBr → [Ga with 2 Br] + HF. By a learned potential, the surface with 2 Br on its Ga atom and 2 F fewer is metastable by about 0.8 eV.", "r²SCAN+rVV10": 0.16, "HSE06-D3(BJ)": 0.12, "rev-vdW-DF2": 0.14, "RPBE": 0.56, "ωB97M-V": 0.17}, {"member": "CF₃COO", "note": "[Ga with 1 CF₃COO] + CF₃COOH → [Ga with 2 CF₃COO] + HF. By a learned potential, the surface with 2 CF₃COO on its Ga atom and 2 F fewer is metastable by about 1.0 eV.", "r²SCAN+rVV10": -0.2, "HSE06-D3(BJ)": 0.11, "rev-vdW-DF2": 0.01, "RPBE": 1.02, "ωB97M-V": -0.2}, {"member": "CH₃", "note": "[Ga with 1 CH₃] + CH₄ → [Ga with 2 CH₃] + HF. With 2 CH₃, a ligand is mainly bonded to a neighbouring Ga atom. By a learned potential, the surface with 2 CH₃ on its Ga atom and 2 F fewer is metastable by about 2.1 eV.", "r²SCAN+rVV10": 1.64, "HSE06-D3(BJ)": 1.54, "rev-vdW-DF2": 1.55, "ωB97M-V": 1.56}, {"member": "Cl", "note": "[Ga with 1 Cl] + HCl → [Ga with 2 Cl] + HF. By a learned potential, the surface with 2 Cl on its Ga atom and 2 F fewer is metastable by about 0.7 eV.", "r²SCAN+rVV10": 0.25, "HSE06-D3(BJ)": 0.16, "rev-vdW-DF2": 0.21, "RPBE": 0.47, "ωB97M-V": 0.24}, {"member": "C₂H₅", "note": "No reliable value was found."}, {"member": "H", "note": "[Ga with 1 H] + H₂ → [Ga with 2 H] + HF. By a learned potential, the surface with 2 H on its Ga atom and 2 F fewer is metastable by about 2.9 eV.", "r²SCAN+rVV10": 1.41, "HSE06-D3(BJ)": 1.21, "rev-vdW-DF2": 1.19, "RPBE": 1.08, "ωB97M-V": 1.29}, {"member": "HCOO", "note": "[Ga with 1 HCOO] + HCOOH → [Ga with 2 HCOO] + HF. By a learned potential, the surface with 2 HCOO on its Ga atom and 2 F fewer is metastable by about 1.1 eV.", "r²SCAN+rVV10": -0.38, "HSE06-D3(BJ)": -0.2, "rev-vdW-DF2": -0.22, "RPBE": 0.48, "ωB97M-V": -0.38}, {"member": "I", "note": "[Ga with 1 I] + HI → [Ga with 2 I] + HF. By a learned potential, the surface with 2 I on its Ga atom and 2 F fewer is metastable by about 1.0 eV.", "r²SCAN+rVV10": 0.11, "HSE06-D3(BJ)": 0.0, "rev-vdW-DF2": 0.07, "RPBE": 0.56, "ωB97M-V": 0.12}, {"member": "Me₂amd", "note": "[Ga with 1 Me₂amd] + H(Me₂amd) → [Ga with 2 Me₂amd] + HF. Me₂amd is N,N'-dimethylacetamidinate. By a learned potential, the surface with 2 Me₂amd on its Ga atom and 2 F fewer is metastable by about 2.9 eV.", "r²SCAN+rVV10": 0.59, "HSE06-D3(BJ)": 0.81, "rev-vdW-DF2": 0.66, "ωB97M-V": 0.48}, {"member": "NH₂", "note": "[Ga with 1 NH₂] + NH₃ → [Ga with 2 NH₂] + HF. With 2 NH₂, 1 of the surface's own F has gone to a new site, and that state's energy includes this, on which the methods can differ much. By a learned potential, the surface with 2 NH₂ on its Ga atom and 2 F fewer is metastable by about 0.3 eV.", "r²SCAN+rVV10": 0.2, "HSE06-D3(BJ)": 0.1, "rev-vdW-DF2": 0.07, "RPBE": 0.3, "ωB97M-V": 0.14}, {"member": "NMe₂", "note": "[Ga with 1 NMe₂] + HNMe₂ → [Ga with 2 NMe₂] + HF. With 2 NMe₂, the Ga atom has moved 3.9 Å from its site, and is already partly removed. NMe₂ is dimethylamide. By a learned potential, the surface with 2 NMe₂ on its Ga atom and 2 F fewer is metastable by about 2.4 eV.", "r²SCAN+rVV10": 0.62, "HSE06-D3(BJ)": 0.46, "rev-vdW-DF2": 0.29, "RPBE": 0.68, "ωB97M-V": 0.49}, {"member": "OCH₃", "note": "[Ga with 1 OCH₃] + CH₃OH → [Ga with 2 OCH₃] + HF. By a learned potential, the surface with 2 OCH₃ on its Ga atom and 2 F fewer is metastable by about 0.3 eV.", "r²SCAN+rVV10": 0.24, "HSE06-D3(BJ)": 0.26, "rev-vdW-DF2": 0.24, "RPBE": 0.73, "ωB97M-V": 0.19}, {"member": "OH", "note": "[Ga with 1 OH] + H₂O → [Ga with 2 OH] + HF.", "r²SCAN+rVV10": -0.02, "HSE06-D3(BJ)": -0.07, "rev-vdW-DF2": -0.06, "RPBE": 0.06, "ωB97M-V": -0.05}, {"member": "OiPr", "note": "[Ga with 1 OiPr] + iPrOH → [Ga with 2 OiPr] + HF. OiPr is isopropoxide. By a learned potential, the surface with 2 OiPr on its Ga atom and 2 F fewer is metastable by about 0.9 eV.", "r²SCAN+rVV10": 0.53, "HSE06-D3(BJ)": 0.59, "rev-vdW-DF2": 0.47, "RPBE": 1.21, "ωB97M-V": 0.45}, {"member": "SCH₃", "note": "[Ga with 1 SCH₃] + CH₃SH → [Ga with 2 SCH₃] + HF. By a learned potential, the surface with 2 SCH₃ on its Ga atom and 2 F fewer is metastable by about 0.9 eV.", "r²SCAN+rVV10": 0.07, "HSE06-D3(BJ)": -0.07, "rev-vdW-DF2": -0.01, "RPBE": 0.53, "ωB97M-V": 0.08}, {"member": "acac", "note": "[Ga with 1 acac] + Hacac → [Ga with 2 acac] + HF. acac is acetylacetonate. By a learned potential, the surface with 2 acac on its Ga atom and 2 F fewer is metastable by about 1.2 eV.", "r²SCAN+rVV10": 0.09, "HSE06-D3(BJ)": 0.3, "rev-vdW-DF2": 0.37, "RPBE": 1.9, "ωB97M-V": -0.06}, {"member": "acnac", "note": "[Ga with 1 acnac] + Hacnac → [Ga with 2 acnac] + HF. With 1 acnac, 1 of the surface's own F has gone to a new site, and that state's energy includes this, on which the methods can differ much. acnac is 4-iminopent-2-en-2-olate. By a learned potential, the surface with 2 acnac on its Ga atom and 2 F fewer is metastable by about 1.2 eV.", "r²SCAN+rVV10": 0.02, "HSE06-D3(BJ)": 0.14, "rev-vdW-DF2": 0.16, "ωB97M-V": -0.11}, {"member": "dmae", "note": "[Ga with 1 dmae] + Hdmae → [Ga with 2 dmae] + HF. With 1 dmae, 1 of the surface's own F has gone to a new site, and that state's energy includes this, on which the methods can differ much. With 2 dmae, 1 of the surface's own F has gone to a new site, and that state's energy includes this, on which the methods can differ much. dmae is 2-dimethylaminoethoxide. By a learned potential, the surface with 2 dmae on its Ga atom and 2 F fewer is metastable by about 0.6 eV.", "r²SCAN+rVV10": -0.78, "HSE06-D3(BJ)": -0.56, "rev-vdW-DF2": -0.57, "RPBE": 0.9, "ωB97M-V": -0.8}, {"member": "hfac", "note": "[Ga with 1 hfac] + Hhfac → [Ga with 2 hfac] + HF. hfac is hexafluoroacetylacetonate. By a learned potential, the surface with 2 hfac on its Ga atom and 2 F fewer is metastable by about 1.6 eV.", "r²SCAN+rVV10": 0.64, "HSE06-D3(BJ)": 0.89, "rev-vdW-DF2": 0.87, "RPBE": 2.25, "ωB97M-V": 0.52}, {"member": "tfac", "note": "[Ga with 1 tfac] + Htfac → [Ga with 2 tfac] + HF. tfac is trifluoroacetylacetonate. By a learned potential, the surface with 2 tfac on its Ga atom and 2 F fewer is metastable by about 1.4 eV.", "r²SCAN+rVV10": 0.52, "HSE06-D3(BJ)": 0.61, "rev-vdW-DF2": 0.6, "RPBE": 1.78, "ωB97M-V": 0.41}]}, {"quantity": "the energy for the atom to leave with its ligands, in eV", "methods_and_checks": ["A model of a step in thermal atomic layer etching. Materials and reagents are varied systematically, so this pair needn't be a known or workable etch. Each value is the energy of its equation's right side less the left, so a large positive one is a very unfavourable step. What isn't in square brackets is a gas. Each gas is the one written molecule, though some would condense or form dimers, as those of Al and Ga do strongly. Plane-wave PAW DFT, with no zero-point terms. Learned potentials proposed the structures, r²SCAN+rVV10 converged them, and any other method is a single point on those. RPBE has no dispersion term, so can put a state that dispersion binds, as it does a large adsorbed molecule, far too high. This sort missed our check against the temperatures at which chlorosilanes and TiCl₄ begin to etch fluoride powders, which tests only an order. Over 17 cases, the energy of an atom's whole removal from one flat face in r²SCAN+rVV10 put 28 of 38 like pairs (74%) in the measured order, where the mark was 75% and chance gives 50%. Those cases rest on seven slabs, and no other ligand or sort of surface was tested. With two or more ligands on the atom, one search alone can miss a far lower form. "], "members": [{"member": "Br", "note": "[Ga with 2 Br] → [vacancy] + GaFBr₂. By a learned potential, the surface with 2 Br on its Ga atom and 2 F fewer is metastable by about 0.8 eV. In r²SCAN+rVV10 the vacancy can heal by 1.1 eV.", "r²SCAN+rVV10": 3.75, "HSE06-D3(BJ)": 3.2, "rev-vdW-DF2": 2.79, "RPBE": 0.66, "ωB97M-V": 3.54}, {"member": "CF₃COO", "note": "[Ga with 2 CF₃COO] → [vacancy] + GaF(CF₃COO)₂. By a learned potential, the surface with 2 CF₃COO on its Ga atom and 2 F fewer is metastable by about 1.0 eV. In r²SCAN+rVV10 the vacancy can heal by 1.1 eV.", "r²SCAN+rVV10": 5.58, "HSE06-D3(BJ)": 4.73, "rev-vdW-DF2": 4.29, "RPBE": 1.5, "ωB97M-V": 5.44}, {"member": "CH₃", "note": "[Ga with 2 CH₃] → [vacancy] + GaF(CH₃)₂. With 2 CH₃, a ligand is mainly bonded to a neighbouring Ga atom. By a learned potential, the surface with 2 CH₃ on its Ga atom and 2 F fewer is metastable by about 2.1 eV. In r²SCAN+rVV10 the vacancy can heal by 1.1 eV.", "r²SCAN+rVV10": 3.16, "HSE06-D3(BJ)": 2.56, "rev-vdW-DF2": 2.27, "RPBE": 0.01, "ωB97M-V": 2.99}, {"member": "Cl", "note": "[Ga with 2 Cl] → [vacancy] + GaFCl₂. By a learned potential, the surface with 2 Cl on its Ga atom and 2 F fewer is metastable by about 0.7 eV. In r²SCAN+rVV10 the vacancy can heal by 1.1 eV.", "r²SCAN+rVV10": 3.77, "HSE06-D3(BJ)": 3.25, "rev-vdW-DF2": 2.83, "RPBE": 0.88, "ωB97M-V": 3.57}, {"member": "C₂H₅", "note": "No reliable value was found."}, {"member": "H", "note": "[Ga with 2 H] → [vacancy] + GaH₂F. By a learned potential, the surface with 2 H on its Ga atom and 2 F fewer is metastable by about 2.9 eV. In r²SCAN+rVV10 the vacancy can heal by 1.1 eV.", "r²SCAN+rVV10": 3.02, "HSE06-D3(BJ)": 2.68, "rev-vdW-DF2": 2.39, "RPBE": 1.19, "ωB97M-V": 2.81}, {"member": "HCOO", "note": "[Ga with 2 HCOO] → [vacancy] + GaF(HCOO)₂. By a learned potential, the surface with 2 HCOO on its Ga atom and 2 F fewer is metastable by about 1.1 eV. In r²SCAN+rVV10 the vacancy can heal by 1.1 eV.", "r²SCAN+rVV10": 5.67, "HSE06-D3(BJ)": 4.95, "rev-vdW-DF2": 4.45, "RPBE": 2.03, "ωB97M-V": 5.52}, {"member": "I", "note": "[Ga with 2 I] → [vacancy] + GaFI₂. By a learned potential, the surface with 2 I on its Ga atom and 2 F fewer is metastable by about 1.0 eV. In r²SCAN+rVV10 the vacancy can heal by 1.1 eV.", "r²SCAN+rVV10": 3.79, "HSE06-D3(BJ)": 3.33, "rev-vdW-DF2": 2.87, "RPBE": 0.59, "ωB97M-V": 3.59}, {"member": "Me₂amd", "note": "[Ga with 2 Me₂amd] → [vacancy] + GaF(Me₂amd)₂. By a learned potential, the surface with 2 Me₂amd on its Ga atom and 2 F fewer is metastable by about 2.9 eV. In r²SCAN+rVV10 the vacancy can heal by 1.1 eV.", "r²SCAN+rVV10": 5.25, "HSE06-D3(BJ)": 4.36, "rev-vdW-DF2": 4.09, "ωB97M-V": 5.23}, {"member": "NH₂", "note": "[Ga with 2 NH₂] → [vacancy] + GaF(NH₂)₂. With 2 NH₂, 1 of the surface's own F has gone to a new site, and that state's energy includes this, on which the methods can differ much. By a learned potential, the surface with 2 NH₂ on its Ga atom and 2 F fewer is metastable by about 0.3 eV. In r²SCAN+rVV10 the vacancy can heal by 1.1 eV.", "r²SCAN+rVV10": 5.68, "HSE06-D3(BJ)": 5.25, "rev-vdW-DF2": 4.83, "RPBE": 3.04, "ωB97M-V": 5.49}, {"member": "NMe₂", "note": "[Ga with 2 NMe₂] → [vacancy] + GaF(NMe₂)₂. With 2 NMe₂, the Ga atom has moved 3.9 Å from its site, and is already partly removed. By a learned potential, the surface with 2 NMe₂ on its Ga atom and 2 F fewer is metastable by about 2.4 eV. In r²SCAN+rVV10 the vacancy can heal by 1.1 eV.", "r²SCAN+rVV10": 4.71, "HSE06-D3(BJ)": 4.2, "rev-vdW-DF2": 3.97, "RPBE": 1.64, "ωB97M-V": 4.63}, {"member": "OCH₃", "note": "[Ga with 2 OCH₃] → [vacancy] + GaF(OCH₃)₂. By a learned potential, the surface with 2 OCH₃ on its Ga atom and 2 F fewer is metastable by about 0.3 eV. In r²SCAN+rVV10 the vacancy can heal by 1.1 eV.", "r²SCAN+rVV10": 5.21, "HSE06-D3(BJ)": 4.66, "rev-vdW-DF2": 4.18, "RPBE": 2.05, "ωB97M-V": 5.11}, {"member": "OH", "note": "[Ga with 2 OH] → [vacancy] + GaF(OH)₂. In r²SCAN+rVV10 the vacancy can heal by 1.1 eV.", "r²SCAN+rVV10": 5.45, "HSE06-D3(BJ)": 4.98, "rev-vdW-DF2": 4.47, "RPBE": 2.79, "ωB97M-V": 5.29}, {"member": "OiPr", "note": "[Ga with 2 OiPr] → [vacancy] + GaF(OiPr)₂. By a learned potential, the surface with 2 OiPr on its Ga atom and 2 F fewer is metastable by about 0.9 eV. In r²SCAN+rVV10 the vacancy can heal by 1.1 eV.", "r²SCAN+rVV10": 5.12, "HSE06-D3(BJ)": 4.47, "rev-vdW-DF2": 4.06, "RPBE": 1.35, "ωB97M-V": 5.04}, {"member": "SCH₃", "note": "[Ga with 2 SCH₃] → [vacancy] + GaF(SCH₃)₂. By a learned potential, the surface with 2 SCH₃ on its Ga atom and 2 F fewer is metastable by about 0.9 eV. In r²SCAN+rVV10 the vacancy can heal by 1.1 eV.", "r²SCAN+rVV10": 4.64, "HSE06-D3(BJ)": 4.2, "rev-vdW-DF2": 3.75, "RPBE": 1.37, "ωB97M-V": 4.45}, {"member": "acac", "note": "[Ga with 2 acac] → [vacancy] + GaF(acac)₂. By a learned potential, the surface with 2 acac on its Ga atom and 2 F fewer is metastable by about 1.2 eV. In r²SCAN+rVV10 the vacancy can heal by 1.1 eV.", "r²SCAN+rVV10": 4.77, "HSE06-D3(BJ)": 4.04, "rev-vdW-DF2": 3.53, "RPBE": 0.11, "ωB97M-V": 4.76}, {"member": "acnac", "note": "[Ga with 2 acnac] → [vacancy] + GaF(acnac)₂. By a learned potential, the surface with 2 acnac on its Ga atom and 2 F fewer is metastable by about 1.2 eV. In r²SCAN+rVV10 the vacancy can heal by 1.1 eV.", "r²SCAN+rVV10": 4.94, "HSE06-D3(BJ)": 4.21, "rev-vdW-DF2": 3.82, "RPBE": 0.33, "ωB97M-V": 4.91}, {"member": "dmae", "note": "[Ga with 2 dmae] → [vacancy] + GaF(dmae)₂. With 2 dmae, 1 of the surface's own F has gone to a new site, and that state's energy includes this, on which the methods can differ much. By a learned potential, the surface with 2 dmae on its Ga atom and 2 F fewer is metastable by about 0.6 eV. In r²SCAN+rVV10 the vacancy can heal by 1.1 eV.", "r²SCAN+rVV10": 5.93, "HSE06-D3(BJ)": 5.22, "rev-vdW-DF2": 4.77, "RPBE": 1.38, "ωB97M-V": 5.84}, {"member": "hfac", "note": "[Ga with 2 hfac] → [vacancy] + GaF(hfac)₂. By a learned potential, the surface with 2 hfac on its Ga atom and 2 F fewer is metastable by about 1.6 eV. In r²SCAN+rVV10 the vacancy can heal by 1.1 eV.", "r²SCAN+rVV10": 4.09, "HSE06-D3(BJ)": 3.05, "rev-vdW-DF2": 2.67, "RPBE": -1.02, "ωB97M-V": 3.97}, {"member": "tfac", "note": "[Ga with 2 tfac] → [vacancy] + GaF(tfac)₂. By a learned potential, the surface with 2 tfac on its Ga atom and 2 F fewer is metastable by about 1.4 eV. In r²SCAN+rVV10 the vacancy can heal by 1.1 eV.", "r²SCAN+rVV10": 4.41, "HSE06-D3(BJ)": 3.56, "rev-vdW-DF2": 3.17, "RPBE": -0.29, "ωB97M-V": 4.26}]}, {"quantity": "the energy of the whole removal from this site, in eV", "methods_and_checks": ["A model of a step in thermal atomic layer etching. Materials and reagents are varied systematically, so this pair needn't be a known or workable etch. Each value is the energy of its equation's right side less the left, so a large positive one is a very unfavourable step. What isn't in square brackets is a gas. Each gas is the one written molecule, though some would condense or form dimers, as those of Al and Ga do strongly. Plane-wave PAW DFT, with no zero-point terms. Learned potentials proposed the structures, r²SCAN+rVV10 converged them, and any other method is a single point on those. RPBE has no dispersion term, so can put a state that dispersion binds, as it does a large adsorbed molecule, far too high. This sort missed our check against the temperatures at which chlorosilanes and TiCl₄ begin to etch fluoride powders, which tests only an order. Over 17 cases, the energy of an atom's whole removal from one flat face in r²SCAN+rVV10 put 28 of 38 like pairs (74%) in the measured order, where the mark was 75% and chance gives 50%. Those cases rest on seven slabs, and no other ligand or sort of surface was tested. With two or more ligands on the atom, one search alone can miss a far lower form. "], "members": [{"member": "Br", "note": "[surface] + 2 HBr → [vacancy] + GaFBr₂ + 2 HF. In r²SCAN+rVV10 the vacancy can heal by 1.1 eV.", "r²SCAN+rVV10": 3.67, "HSE06-D3(BJ)": 3.0, "rev-vdW-DF2": 2.67, "RPBE": 1.23, "ωB97M-V": 3.45}, {"member": "CF₃COO", "note": "[surface] + 2 CF₃COOH → [vacancy] + GaF(CF₃COO)₂ + 2 HF. In r²SCAN+rVV10 the vacancy can heal by 1.1 eV.", "r²SCAN+rVV10": 4.32, "HSE06-D3(BJ)": 3.86, "rev-vdW-DF2": 3.43, "RPBE": 2.21, "ωB97M-V": 4.17}, {"member": "CH₃", "note": "[surface] + 2 CH₄ → [vacancy] + GaF(CH₃)₂ + 2 HF. In r²SCAN+rVV10 the vacancy can heal by 1.1 eV.", "r²SCAN+rVV10": 6.38, "HSE06-D3(BJ)": 5.65, "rev-vdW-DF2": 5.21, "RPBE": 3.79, "ωB97M-V": 6.03}, {"member": "Cl", "note": "[surface] + 2 HCl → [vacancy] + GaFCl₂ + 2 HF. In r²SCAN+rVV10 the vacancy can heal by 1.1 eV.", "r²SCAN+rVV10": 3.96, "HSE06-D3(BJ)": 3.31, "rev-vdW-DF2": 2.96, "RPBE": 1.53, "ωB97M-V": 3.73}, {"member": "C₂H₅", "note": "[surface] + 2 C₂H₆ → [vacancy] + GaF(C₂H₅)₂ + 2 HF. In r²SCAN+rVV10 the vacancy can heal by 1.1 eV.", "r²SCAN+rVV10": 6.51, "HSE06-D3(BJ)": 5.78, "rev-vdW-DF2": 5.32, "RPBE": 3.98, "ωB97M-V": 6.17}, {"member": "H", "note": "[surface] + 2 H₂ → [vacancy] + GaH₂F + 2 HF. In r²SCAN+rVV10 the vacancy can heal by 1.1 eV.", "r²SCAN+rVV10": 5.81, "HSE06-D3(BJ)": 5.0, "rev-vdW-DF2": 4.68, "RPBE": 3.12, "ωB97M-V": 5.4}, {"member": "HCOO", "note": "[surface] + 2 HCOOH → [vacancy] + GaF(HCOO)₂ + 2 HF. In r²SCAN+rVV10 the vacancy can heal by 1.1 eV.", "r²SCAN+rVV10": 4.14, "HSE06-D3(BJ)": 3.7, "rev-vdW-DF2": 3.26, "RPBE": 2.06, "ωB97M-V": 3.99}, {"member": "I", "note": "[surface] + 2 HI → [vacancy] + GaFI₂ + 2 HF. In r²SCAN+rVV10 the vacancy can heal by 1.1 eV.", "r²SCAN+rVV10": 3.55, "HSE06-D3(BJ)": 2.84, "rev-vdW-DF2": 2.54, "RPBE": 1.09, "ωB97M-V": 3.35}, {"member": "Me₂amd", "note": "[surface] + 2 H(Me₂amd) → [vacancy] + GaF(Me₂amd)₂ + 2 HF. In r²SCAN+rVV10 the vacancy can heal by 1.1 eV.", "r²SCAN+rVV10": 4.28, "HSE06-D3(BJ)": 3.69, "rev-vdW-DF2": 3.33, "RPBE": 2.25, "ωB97M-V": 4.1}, {"member": "NH₂", "note": "[surface] + 2 NH₃ → [vacancy] + GaF(NH₂)₂ + 2 HF. In r²SCAN+rVV10 the vacancy can heal by 1.1 eV.", "r²SCAN+rVV10": 5.51, "HSE06-D3(BJ)": 4.86, "rev-vdW-DF2": 4.42, "RPBE": 3.08, "ωB97M-V": 5.2}, {"member": "NMe₂", "note": "[surface] + 2 HNMe₂ → [vacancy] + GaF(NMe₂)₂ + 2 HF. In r²SCAN+rVV10 the vacancy can heal by 1.1 eV.", "r²SCAN+rVV10": 5.53, "HSE06-D3(BJ)": 4.91, "rev-vdW-DF2": 4.41, "RPBE": 3.26, "ωB97M-V": 5.27}, {"member": "OCH₃", "note": "[surface] + 2 CH₃OH → [vacancy] + GaF(OCH₃)₂ + 2 HF. In r²SCAN+rVV10 the vacancy can heal by 1.1 eV.", "r²SCAN+rVV10": 5.23, "HSE06-D3(BJ)": 4.69, "rev-vdW-DF2": 4.15, "RPBE": 2.85, "ωB97M-V": 5.02}, {"member": "OH", "note": "[surface] + 2 H₂O → [vacancy] + GaF(OH)₂ + 2 HF. In r²SCAN+rVV10 the vacancy can heal by 1.1 eV.", "r²SCAN+rVV10": 5.14, "HSE06-D3(BJ)": 4.58, "rev-vdW-DF2": 4.07, "RPBE": 2.69, "ωB97M-V": 4.92}, {"member": "OiPr", "note": "[surface] + 2 iPrOH → [vacancy] + GaF(OiPr)₂ + 2 HF. In r²SCAN+rVV10 the vacancy can heal by 1.1 eV.", "r²SCAN+rVV10": 5.12, "HSE06-D3(BJ)": 4.59, "rev-vdW-DF2": 4.06, "RPBE": 2.88, "ωB97M-V": 4.91}, {"member": "SCH₃", "note": "[surface] + 2 CH₃SH → [vacancy] + GaF(SCH₃)₂ + 2 HF. In r²SCAN+rVV10 the vacancy can heal by 1.1 eV.", "r²SCAN+rVV10": 4.33, "HSE06-D3(BJ)": 3.69, "rev-vdW-DF2": 3.28, "RPBE": 1.94, "ωB97M-V": 4.16}, {"member": "acac", "note": "[surface] + 2 Hacac → [vacancy] + GaF(acac)₂ + 2 HF. In r²SCAN+rVV10 the vacancy can heal by 1.1 eV.", "r²SCAN+rVV10": 3.63, "HSE06-D3(BJ)": 3.17, "rev-vdW-DF2": 2.89, "RPBE": 1.84, "ωB97M-V": 3.37}, {"member": "acnac", "note": "[surface] + 2 Hacnac → [vacancy] + GaF(acnac)₂ + 2 HF. In r²SCAN+rVV10 the vacancy can heal by 1.1 eV.", "r²SCAN+rVV10": 3.54, "HSE06-D3(BJ)": 3.05, "rev-vdW-DF2": 2.77, "RPBE": 1.77, "ωB97M-V": 3.33}, {"member": "dmae", "note": "[surface] + 2 Hdmae → [vacancy] + GaF(dmae)₂ + 2 HF. In r²SCAN+rVV10 the vacancy can heal by 1.1 eV.", "r²SCAN+rVV10": 3.3, "HSE06-D3(BJ)": 2.95, "rev-vdW-DF2": 2.51, "RPBE": 1.85, "ωB97M-V": 3.13}, {"member": "hfac", "note": "[surface] + 2 Hhfac → [vacancy] + GaF(hfac)₂ + 2 HF. In r²SCAN+rVV10 the vacancy can heal by 1.1 eV.", "r²SCAN+rVV10": 3.68, "HSE06-D3(BJ)": 3.24, "rev-vdW-DF2": 2.95, "RPBE": 1.9, "ωB97M-V": 3.48}, {"member": "tfac", "note": "[surface] + 2 Htfac → [vacancy] + GaF(tfac)₂ + 2 HF. In r²SCAN+rVV10 the vacancy can heal by 1.1 eV.", "r²SCAN+rVV10": 3.69, "HSE06-D3(BJ)": 3.22, "rev-vdW-DF2": 2.96, "RPBE": 1.91, "ωB97M-V": 3.4}], "agreement": {"margin": 0.03, "all methods but RPBE": {"on_each_member's_sign": {"agree": 20, "disagree": 0}, "on_each_pair's_order": {"agree": 173, "disagree": 5, "too_close_to_tell": 12}}, "all methods": {"on_each_member's_sign": {"agree": 20, "disagree": 0}, "on_each_pair's_order": {"agree": 163, "disagree": 15, "too_close_to_tell": 12}}, "HSE06-D3(BJ) against r²SCAN+rVV10": {"on_each_member's_sign": {"agree": 20, "disagree": 0}, "on_each_pair's_order": {"agree": 177, "disagree": 3, "too_close_to_tell": 10}, "mean_difference": -0.577, "mean_absolute_difference_as_percent_of_the_mean_size": 12.6, "mean_absolute_difference_in_changes_between_members_as_percent_of_their_mean_size": 12.4}, "rev-vdW-DF2 against r²SCAN+rVV10": {"on_each_member's_sign": {"agree": 20, "disagree": 0}, "on_each_pair's_order": {"agree": 176, "disagree": 3, "too_close_to_tell": 11}, "mean_difference": -0.972, "mean_absolute_difference_as_percent_of_the_mean_size": 21.3, "mean_absolute_difference_in_changes_between_members_as_percent_of_their_mean_size": 15.4}, "ωB97M-V against r²SCAN+rVV10": {"on_each_member's_sign": {"agree": 20, "disagree": 0}, "on_each_pair's_order": {"agree": 181, "disagree": 0, "too_close_to_tell": 9}, "mean_difference": -0.237, "mean_absolute_difference_as_percent_of_the_mean_size": 5.2, "mean_absolute_difference_in_changes_between_members_as_percent_of_their_mean_size": 6.9}, "RPBE against r²SCAN+rVV10": {"on_each_member's_sign": {"agree": 20, "disagree": 0}, "on_each_pair's_order": {"agree": 166, "disagree": 14, "too_close_to_tell": 10}, "mean_difference": -2.2, "mean_absolute_difference_as_percent_of_the_mean_size": 48.3, "mean_absolute_difference_in_changes_between_members_as_percent_of_their_mean_size": 33.5}}}, {"quantity": "the energy of the whole removal from the bulk crystal, in eV", "methods_and_checks": ["A model of a step in thermal atomic layer etching. Materials and reagents are varied systematically, so this pair needn't be a known or workable etch. Each value is the energy of its equation's right side less the left, so a large positive one is a very unfavourable step. What isn't in square brackets is a gas. Each gas is the one written molecule, though some would condense or form dimers, as those of Al and Ga do strongly. Plane-wave PAW DFT, with no zero-point terms. Learned potentials proposed the structures, r²SCAN+rVV10 converged them, and any other method is a single point on those. RPBE has no dispersion term, so can put a state that dispersion binds, as it does a large adsorbed molecule, far too high. This sort missed our check against the temperatures at which chlorosilanes and TiCl₄ begin to etch fluoride powders, which tests only an order. Over 17 cases, the energy of an atom's whole removal from one flat face in r²SCAN+rVV10 put 28 of 38 like pairs (74%) in the measured order, where the mark was 75% and chance gives 50%. Those cases rest on seven slabs, and no other ligand or sort of surface was tested. With two or more ligands on the atom, one search alone can miss a far lower form. "], "members": [{"member": "Br", "note": "[Ga's share of the crystal] + 2 HBr → GaFBr₂ + 2 HF.", "r²SCAN+rVV10": 1.84, "HSE06-D3(BJ)": 1.3, "rev-vdW-DF2": 1.16, "RPBE": 0.09, "ωB97M-V": 1.66}, {"member": "CF₃COO", "note": "[Ga's share of the crystal] + 2 CF₃COOH → GaF(CF₃COO)₂ + 2 HF.", "r²SCAN+rVV10": 2.49, "HSE06-D3(BJ)": 2.16, "rev-vdW-DF2": 1.91, "RPBE": 1.07, "ωB97M-V": 2.38}, {"member": "CH₃", "note": "[Ga's share of the crystal] + 2 CH₄ → GaF(CH₃)₂ + 2 HF.", "r²SCAN+rVV10": 4.55, "HSE06-D3(BJ)": 3.95, "rev-vdW-DF2": 3.69, "RPBE": 2.65, "ωB97M-V": 4.24}, {"member": "Cl", "note": "[Ga's share of the crystal] + 2 HCl → GaFCl₂ + 2 HF.", "r²SCAN+rVV10": 2.13, "HSE06-D3(BJ)": 1.61, "rev-vdW-DF2": 1.45, "RPBE": 0.38, "ωB97M-V": 1.93}, {"member": "C₂H₅", "note": "[Ga's share of the crystal] + 2 C₂H₆ → GaF(C₂H₅)₂ + 2 HF.", "r²SCAN+rVV10": 4.68, "HSE06-D3(BJ)": 4.08, "rev-vdW-DF2": 3.8, "RPBE": 2.83, "ωB97M-V": 4.38}, {"member": "H", "note": "[Ga's share of the crystal] + 2 H₂ → GaH₂F + 2 HF.", "r²SCAN+rVV10": 3.98, "HSE06-D3(BJ)": 3.3, "rev-vdW-DF2": 3.16, "RPBE": 1.98, "ωB97M-V": 3.6}, {"member": "HCOO", "note": "[Ga's share of the crystal] + 2 HCOOH → GaF(HCOO)₂ + 2 HF.", "r²SCAN+rVV10": 2.31, "HSE06-D3(BJ)": 2.0, "rev-vdW-DF2": 1.75, "RPBE": 0.92, "ωB97M-V": 2.19}, {"member": "I", "note": "[Ga's share of the crystal] + 2 HI → GaFI₂ + 2 HF.", "r²SCAN+rVV10": 1.72, "HSE06-D3(BJ)": 1.14, "rev-vdW-DF2": 1.03, "RPBE": -0.05, "ωB97M-V": 1.55}, {"member": "Me₂amd", "note": "[Ga's share of the crystal] + 2 H(Me₂amd) → GaF(Me₂amd)₂ + 2 HF.", "r²SCAN+rVV10": 2.45, "HSE06-D3(BJ)": 1.98, "rev-vdW-DF2": 1.81, "RPBE": 1.11, "ωB97M-V": 2.3}, {"member": "NH₂", "note": "[Ga's share of the crystal] + 2 NH₃ → GaF(NH₂)₂ + 2 HF.", "r²SCAN+rVV10": 3.68, "HSE06-D3(BJ)": 3.16, "rev-vdW-DF2": 2.9, "RPBE": 1.94, "ωB97M-V": 3.41}, {"member": "NMe₂", "note": "[Ga's share of the crystal] + 2 HNMe₂ → GaF(NMe₂)₂ + 2 HF.", "r²SCAN+rVV10": 3.7, "HSE06-D3(BJ)": 3.2, "rev-vdW-DF2": 2.9, "RPBE": 2.12, "ωB97M-V": 3.47}, {"member": "OCH₃", "note": "[Ga's share of the crystal] + 2 CH₃OH → GaF(OCH₃)₂ + 2 HF.", "r²SCAN+rVV10": 3.4, "HSE06-D3(BJ)": 2.99, "rev-vdW-DF2": 2.63, "RPBE": 1.71, "ωB97M-V": 3.22}, {"member": "OH", "note": "[Ga's share of the crystal] + 2 H₂O → GaF(OH)₂ + 2 HF.", "r²SCAN+rVV10": 3.31, "HSE06-D3(BJ)": 2.88, "rev-vdW-DF2": 2.55, "RPBE": 1.55, "ωB97M-V": 3.12}, {"member": "OiPr", "note": "[Ga's share of the crystal] + 2 iPrOH → GaF(OiPr)₂ + 2 HF.", "r²SCAN+rVV10": 3.29, "HSE06-D3(BJ)": 2.89, "rev-vdW-DF2": 2.54, "RPBE": 1.73, "ωB97M-V": 3.12}, {"member": "SCH₃", "note": "[Ga's share of the crystal] + 2 CH₃SH → GaF(SCH₃)₂ + 2 HF.", "r²SCAN+rVV10": 2.5, "HSE06-D3(BJ)": 1.99, "rev-vdW-DF2": 1.76, "RPBE": 0.79, "ωB97M-V": 2.37}, {"member": "acac", "note": "[Ga's share of the crystal] + 2 Hacac → GaF(acac)₂ + 2 HF.", "r²SCAN+rVV10": 1.8, "rev-vdW-DF2": 1.38, "RPBE": 0.69, "ωB97M-V": 1.57}, {"member": "acnac", "note": "[Ga's share of the crystal] + 2 Hacnac → GaF(acnac)₂ + 2 HF.", "r²SCAN+rVV10": 1.71, "HSE06-D3(BJ)": 1.35, "rev-vdW-DF2": 1.25, "RPBE": 0.63, "ωB97M-V": 1.53}, {"member": "dmae", "note": "[Ga's share of the crystal] + 2 Hdmae → GaF(dmae)₂ + 2 HF.", "HSE06-D3(BJ)": 1.25, "rev-vdW-DF2": 0.99, "RPBE": 0.71, "ωB97M-V": 1.33}, {"member": "hfac", "note": "[Ga's share of the crystal] + 2 Hhfac → GaF(hfac)₂ + 2 HF.", "r²SCAN+rVV10": 1.85, "HSE06-D3(BJ)": 1.54, "rev-vdW-DF2": 1.43, "RPBE": 0.76, "ωB97M-V": 1.68}, {"member": "tfac", "note": "[Ga's share of the crystal] + 2 Htfac → GaF(tfac)₂ + 2 HF.", "r²SCAN+rVV10": 1.86, "HSE06-D3(BJ)": 1.52, "rev-vdW-DF2": 1.44, "RPBE": 0.77, "ωB97M-V": 1.61}]}]}